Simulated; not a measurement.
{"formula": "Ca2CdAs2", "space_group": "Cmc2_1", "property": "spin–orbit splittings at the band edges", "method": {"name": "r²SCAN with spin–orbit coupling", "program": "dft", "known_error": "In our tests on 11 semiconductors with no atom heavier than tellurium, r²SCAN's split-off energies were typically 5% under the measured ones (in Carrier and Wei, arXiv:cond-mat/0403409), while its gaps are usually too narrow, and its spin splittings have had only one test against measurement (Sakano et al., arXiv:1205.3005)."}, "notes": ["The bands, and so the gap, were made self-consistent with spin–orbit coupling, with no atom moved.", "The remaining notes are on the crystal's structure and ground state.", "The gap in r²SCAN+rVV10 is typically 20 to 30% too narrow, by our tests."], "values": {"r²SCAN_gap_without_the_coupling_eV": 1.39, "r²SCAN_gap_with_the_coupling_eV": 1.34, "valence_top_at": "Γ", "conduction_bottom_at": "Γ", "valence_split_off_energy_eV": 0.24, "valence_spin_splitting_meV": 0, "valence_spin_splitting_coefficient_α_eV_Å": 0.15, "conduction_spin_splitting_meV": 0, "conduction_spin_splitting_coefficient_α_eV_Å": "under 0.05"}, "measured": ["Measured: band gap 1.0 eV (UV/vis absorption)."], "structure": {"cell": {"a": 4.298, "b": 16.37, "c": 7.125}, "sites": [["Ca", "4a", 0, 0.0327, 0], ["Ca", "4a", 0, 0.2001, 0.3433], ["Cd", "4a", 0, 0.4015, 0.1643], ["As", "4a", 0, 0.1807, 0.7708], ["As", "4a", 0, 0.4356, 0.7879]], "relaxed_in": "r²SCAN+rVV10", "starting_structure": "a measured one from the Crystallography Open Database"}, "ground_state": {"method": "r²SCAN+rVV10", "program": "dft", "energy_above_hull_meV_per_atom": 0, "magnetic_order": "none"}, "notes_on_the_results": {"notes": ["Without the coupling, the valence edge at Γ has three levels within 132 meV. With it, the second pair of levels there lies 74 meV lower than the first, and the third 297 meV lower. That fits one threefold level which the crystal field has split, with a split-off energy of 243 meV, though the levels' orbitals weren't examined.", "Without the coupling, the conduction edge isn't a threefold level that lies clear of the other bands, so it gets no split-off energy.", "Spins at the valence edge: the band's two branches lie within 1 meV of each other. Near Γ they part by 2αk, with a linear coefficient α of 0.15 eV Å along [1 0 0], 0.10 along [0 1 0], and next to nothing at right angles to both. The spins mix Rashba's pattern with Dresselhaus's. Their component along any one axis makes up at most 87% of their squared length, with each direction of k weighted by its splitting squared. But the spin–orbit field that splits the branches keeps less to one axis than the spins do, since they follow it more fully along some axes than along others. The field's share, which is the largest α² over the sum of α² along α's three principal axes, is 69%, and counts as the overall share. Rashba's pattern makes up 16% of the spins' squared length, with the same weights.", "Spins at the conduction edge: the band's two branches lie within 1 meV of each other. Near Γ they have no splitting that is linear in k, or one with a coefficient under 0.05 eV Å. The fit gives about 0.019, which is too small to be resolved here."]}, "run_times": {"this_property": ["r²SCAN single point, 2 runs (10 atoms): 10 s (48 k-points) and 14 s (162 k-points) on 4 vCPUs.", "r²SCAN single point with band energies, 2 runs (10 atoms, 48 k-points): 16 s (bands at 4 k-points) and 24 s (bands at 66 k-points) on 4 vCPUs (Intel Xeon).", "r²SCAN+SOC single point with band energies (10 atoms, 48 k-points, with a search for the band edges over many further k-points): 53 s on 16 vCPUs (AMD EPYC).", "Together these used 18 vCPU-minutes."]}}